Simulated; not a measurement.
{"formula": "Ca2CoH5", "space_group": "I4mm", "property": "electric field gradients and quadrupole couplings", "method": {"name": "r²SCAN", "program": "dft", "known_error": "In our tests on 74 crystals, 83 quadrupole couplings of various elements lay typically 10% from the measured ones, and within 25% four times in five, though small ones can be far off."}, "notes": ["The gradients are for atoms at rest. Vzz is the tensor's principal value of largest size. A coupling is the size of eQVzz/h, for the isotope's tabulated quadrupole moment Q (Stone, IAEA, INDC(NDS)-0833, 2021). A site's number counts its element's sites in the structure's order.", "Our tests had no ²H.", "The remaining notes are on the crystal's structure and ground state.", "r²SCAN puts the magnetic metals Cr, Fe and Co too low in energy beside many of their compounds, so this crystal's energy above the hull may be too high."], "caution": "The crystal's structure or ground state is in some doubt; see the notes after the results.", "structure": {"cell": {"a": 4.911, "c": 7.104}, "sites": [["Ca", "4b", 0, 0.5, 0], ["Co", "2a", 0, 0, 0.2386], ["H", "2a", 0, 0, 0.0112], ["H", "8c", 0.2226, 0.2226, 0.2562]], "relaxed_in": "r²SCAN", "starting_structure": "a calculated one, made by putting other elements into a structure from the Materials Project or the Crystallography Open Database and relaxing it with the learned potential PET-OMat"}, "values": {"sites": {"Ca": {"Vzz_1e21_V_per_m2": -0.93, "asymmetry": 0.04, "isotope": "43Ca", "quadrupole_coupling_size_MHz": 0.922, "highest_NQR_line_MHz": 0.197}, "Co": {"Vzz_1e21_V_per_m2": -9.28, "asymmetry": 0.0, "Vzz_axis": "along c (towards a neighbouring H)", "isotope": "59Co", "quadrupole_coupling_size_MHz": 94.2, "highest_NQR_line_MHz": 20.2}, "H1": {"Vzz_1e21_V_per_m2": 0.55, "asymmetry": 0.0, "isotope": "2H", "quadrupole_coupling_size_MHz": 0.038, "highest_NQR_line_MHz": 0.029}, "H2": {"Vzz_1e21_V_per_m2": 0.89, "asymmetry": 0.09, "isotope": "2H", "quadrupole_coupling_size_MHz": 0.062, "highest_NQR_line_MHz": 0.048}}}, "ground_state": {"method": "r²SCAN", "program": "dft", "energy_above_hull_meV_per_atom": 21, "magnetic_order": "none"}, "notes_on_the_results": {"notes": ["By Löwdin's projections, Co's d orbitals hold 8.01 electrons, and dxy + dx²−y² − (dxz + dyz)/2 − dz² is −0.45, with z along the axis of Vzz. These counts move charge from anions to cations, so they compare only between sites with like neighbours, and to about 0.03 electron. A positive imbalance makes Vzz more positive, but uneven p orbitals, which aren't counted, often outweigh it.", "The remaining notes are on the crystal's structure and ground state.", "In r²SCAN, a gap as narrow as this crystal's is often half the real one, or less."]}, "run_times": {"this_property": ["r²SCAN single point with electric field gradients (8 atoms, 432 k-points): 11 s on 4 vCPUs (Intel Xeon).", "r²SCAN single point (8 atoms, 432 k-points): 11 s on 4 vCPUs (Intel Xeon).", "Together these used 88 vCPU-seconds."]}}